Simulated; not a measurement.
{"material": "TiSi on ZnTe(110)", "family": "semiconductors under one contact", "design": {"semiconductor": "ZnTe", "face": "(110)", "contact": "TiSi"}, "name": "TiSi on ZnTe(110)", "semiconductor": "ZnTe", "semiconductor_face": "(110)", "contact": "TiSi", "contact_structure": "FeB type", "contact_space_group": "Pnma", "spin": "none, so any magnetic order is left out", "terminating_element": null, "segregated_element": null, "method": "Periodic cells of alternating semiconductor and contact, each with two interfaces and its own orientation of the contact, which takes the strain. The learned potential PET-MAD chose each cell's endings and arrangement. Our DFT code then relaxed all but the semiconductor's middle in r²SCAN (PAW, 480 eV). A barrier joins r²SCAN's Fermi level to the bulk's HSE06 band edges through the electrostatic potential in that middle, with spin–orbit coupling in the valence edge. It and the interface energy are means of the cell's two interfaces. The interface energy is against the bulk semiconductor and the strained contact, whose strain energy is the learned potential's, at the chemical potentials given, and against the pure element for any added atoms. A relaxation has settled once its forces are under 0.12 eV/Å and the next step promises under 0.03 eV, or once they are under 0.35 eV/Å and two steps have gained under 0.03 eV.", "check_against_measurements": {"summary": "The calculated electron barriers were compared with 84 published values, for cleanly laid metals and a few silicides on 16 semiconductors, and their difference between two semiconductors under one contact was 0.42 eV off (root mean square), or 0.38 eV without two partly finished cases. Diamond, SiC, GaN and ZnO were then set aside, as their barriers had been 0.6 to 1.2 eV off in separate checks of changing the contact, and on the other eleven it was 0.30 eV off, against 0.58 eV for predicting none, with barriers that were 0.16 eV too low on average, and nearly 0.4 eV on ZnS, ZnTe and CdTe. The difference between two contacts on one III–V crystal was worse than predicting none, and so was that between two nitrides or other such compounds on Si or Ge. On Ge, counting a later comparison, six of the seven contacts that were calculated under 0.35 eV measure 0.49 to 0.60. The ordered alloys, InAs, GaSb, AlSb, AlP, BP, BAs, BeTe, CdSe, the polar faces of CdS, compound contacts on any of these but Si and Ge, hole barriers, interface energies and the effect of changing the face are unchecked.", "properties": {"electron barrier": {"bar": "missed, with an error in a change of 0.42 eV, against a bar of 0.40 and 1.50 for predicting no change, once two partly finished cases are counted", "least_change_taken_as_resolved": "0.45 eV"}}, "failed": {"a barrier's change between two contacts on one III–V crystal": "an error in a change of 0.22 eV, against a bar of 0.40 and 0.17 for predicting no change", "a barrier's change between two nitrides or other such compounds on Si or Ge": "an error in a change of 0.36 eV, against a bar of 0.40 and 0.26 for predicting no change"}}, "notes": ["every interface is clean and at 0 K; the search lets the outer 3 to 4 Å of each crystal mix, which for a reactive metal can take up most or all of the contact, as that may be only 11 Å thick", "the search is short and can miss the lowest arrangement, and the barriers have no image lowering or band bending", "the k-mesh is shifted to leave out the zone's centre, so states at a band's very edge aren't sampled; a negative barrier means that the Fermi level lies in the band, and its size is rough", "VASP supplied the band edges' small steps from the k-mesh to the true extrema, and the spin–orbit shift"], "caution": "Some of these results are doubtful; see the notes after them.", "electron_barrier_eV": 1.02, "hole_barrier_eV": 0.93, "hse06_band_gap_eV": 1.96, "interface_energy_J_per_m2": 0.94, "values_are": "means over the cells", "cells_without_a_result": 0, "barrier_standard_error_eV": 0.11, "barrier_standard_error_is": "from the difference between a cell's two interfaces", "chemical_potentials_against_the_elements_eV": {"Zn": -0.57, "Te": -0.57, "Ti": -0.8, "Si": -0.8}, "cells": [{"contact_face": "(100)", "contact_strains_percent": [0.1, -2.8], "area_angstrom2": 52.9, "formula": "Si24Te29Ti30Zn23", "electron_barrier_eV": 0.92, "hole_barrier_eV": 1.04, "interface_energy_J_per_m2": 0.83, "k_mesh": [4, 4, 1], "largest_force_eV_per_angstrom": 0.077, "relaxation_settled": true, "thickest_mixed_layer_angstrom": 0.0, "contact_atoms": 54, "contact_atoms_over_3.6_angstrom_from_the_semiconductors": 41, "structure_from_the_learned_potential": {"lattice_angstrom": [[0.0, 6.115, 0.0], [-8.647, 0.0, 0.0], [-3.094, 2.83, 45.915]], "species": ["Si", "Si", "Si", "Si", "Si", "Si", "Ti", "Ti", "Ti", "Ti", "Ti", "Ti", "Zn", "Te", "Te", "Te", "Te", "Te", "Te", "Zn", "Zn", "Zn", "Zn", "Te", "Te", "Te", "Te", "Zn", "Zn", "Te", "Te", "Zn", "Zn", "Te", "Te", "Zn", "Zn", "Te", "Te", "Zn", "Zn", "Te", "Te", "Zn", "Zn", "Te", "Te", "Zn", "Zn", "Zn", "Zn", "Te", "Te", "Te", "Te", "Zn", "Zn", "Zn", "Zn", "Te", "Te", "Te", "Te", "Te", "Ti", "Ti", "Ti", "Ti", "Ti", "Ti", "Si", "Si", "Si", "Si", "Si", "Si", "Ti", "Ti", "Ti", "Ti", "Ti", "Ti", "Si", "Si", "Si", "Si", "Si", "Si", "Ti", "Ti", "Ti", "Ti", "Ti", "Ti", "Si", "Si", "Si", "Si", "Si", "Si", "Ti", "Ti", "Ti", "Ti", "Ti", "Ti"], "cartesian_positions_angstrom": [[-3.377, 4.999, -17.326], [-0.449, 0.947, -17.309], [-6.225, 2.919, -17.239], [-5.674, 5.18, -16.774], [-8.547, 3.149, -16.756], [-2.759, 1.12, -16.758], [-1.241, 5.108, -15.984], [-4.107, 3.074, -15.801], [-7.052, 1.0, -15.748], [-7.044, 4.068, -14.99], [-4.214, 6.146, -14.991], [-1.359, 2.161, -14.906], [0.008, 6.016, -13.874], [-2.363, 4.651, -13.6], [-3.617, 1.906, -13.177], [-7.977, 2.362, -13.07], [-6.083, 5.583, -13.042], [-0.01, 4.715, -9.909], [-4.311, 4.694, -9.866], [-6.495, 3.474, -9.235], [-2.154, 3.455, -9.221], [0.002, 6.069, -7.624], [-4.326, 6.076, -7.613], [-6.491, 1.504, -7.558], [-2.159, 1.494, -7.545], [-4.324, 4.586, -5.405], [0.0, 4.586, -5.405], [-2.162, 3.057, -5.405], [-6.486, 3.057, -5.405], [-2.162, 1.529, -3.243], [-6.486, 1.529, -3.243], [0.0, 0.0, -3.243], [-4.324, 0.0, -3.243], [0.0, 4.586, -1.081], [-4.324, 4.586, -1.081], [-6.486, 3.057, -1.081], [-2.162, 3.057, -1.081], [-6.486, 1.529, 1.081], [-2.162, 1.529, 1.081], [-4.324, 0.0, 1.081], [0.0, 0.0, 1.081], [-4.324, 4.586, 3.243], [0.0, 4.586, 3.243], [-2.162, 3.057, 3.243], [-6.486, 3.057, 3.243], [-2.162, 1.529, 5.405], [-6.486, 1.529, 5.405], [0.0, 0.0, 5.405], [-4.324, 0.0, 5.405], [-6.483, 3.069, 7.543], [-2.146, 3.07, 7.541], [-4.316, 4.598, 7.576], [-8.639, 4.611, 7.598], [-2.14, 1.525, 9.706], [-6.482, 1.524, 9.708], [-4.31, 6.116, 9.768], [-8.634, 6.09, 9.832], [-2.136, 3.52, 11.353], [-6.482, 3.515, 11.359], [-4.311, 4.741, 12.013], [-8.633, 4.728, 12.112], [-8.683, 1.797, 15.59], [-2.911, 5.874, 15.599], [-5.801, 3.824, 15.599], [-7.248, 5.881, 16.834], [-1.479, 3.846, 16.837], [-4.362, 1.804, 16.839], [-4.362, 4.861, 17.749], [-7.247, 2.822, 17.75], [-1.477, 0.787, 17.751], [-2.983, 2.916, 18.572], [-5.867, 0.877, 18.571], [-0.101, 4.955, 18.573], [-6.461, 4.776, 19.192], [-3.578, 0.7, 19.193], [-0.696, 2.739, 19.194], [-7.951, 0.769, 20.063], [-5.069, 2.807, 20.062], [-2.187, 4.846, 20.063], [-7.952, 3.829, 21.039], [-5.071, 5.867, 21.039], [-2.188, 1.791, 21.04], [-6.453, 1.713, 21.919], [-3.572, 3.751, 21.92], [-0.688, 5.788, 21.921], [-0.091, 1.886, 22.516], [-5.856, 3.925, 22.517], [-2.974, 5.964, 22.518], [-7.24, 5.885, 23.405], [-4.36, 1.809, 23.408], [-1.478, 3.844, 23.405], [-7.242, 2.825, 24.368], [-4.361, 4.866, 24.369], [-1.474, 0.788, 24.373], [-5.86, 0.872, 25.264], [-2.972, 2.911, 25.262], [-0.088, 4.941, 25.25], [-0.684, 2.731, 25.854], [-6.452, 4.768, 25.852], [-3.568, 0.692, 25.845], [-7.963, 0.752, 26.748], [-5.06, 2.815, 26.751], [-2.166, 4.855, 26.744], [-7.956, 3.84, 27.71], [-5.071, 5.883, 27.693], [-2.192, 1.787, 27.693]]}, "structure_relaxed_in_r2scan": {"lattice_angstrom": [[0.0, 6.115, 0.0], [-8.647, 0.0, 0.0], [-3.102, 2.824, 45.871]], "species": ["Si", "Si", "Si", "Si", "Si", "Si", "Ti", "Ti", "Ti", "Ti", "Ti", "Ti", "Zn", "Te", "Te", "Te", "Te", "Te", "Te", "Zn", "Zn", "Zn", "Zn", "Te", "Te", "Te", "Te", "Zn", "Zn", "Te", "Te", "Zn", "Zn", "Te", "Te", "Zn", "Zn", "Te", "Te", "Zn", "Zn", "Te", "Te", "Zn", "Zn", "Te", "Te", "Zn", "Zn", "Zn", "Zn", "Te", "Te", "Te", "Te", "Zn", "Zn", "Zn", "Zn", "Te", "Te", "Te", "Te", "Te", "Ti", "Ti", "Ti", "Ti", "Ti", "Ti", "Si", "Si", "Si", "Si", "Si", "Si", "Ti", "Ti", "Ti", "Ti", "Ti", "Ti", "Si", "Si", "Si", "Si", "Si", "Si", "Ti", "Ti", "Ti", "Ti", "Ti", "Ti", "Si", "Si", "Si", "Si", "Si", "Si", "Ti", "Ti", "Ti", "Ti", "Ti", "Ti"], "cartesian_positions_angstrom": [[-3.367, 5.027, -17.355], [-0.459, 0.953, -17.328], [-6.222, 2.918, -17.254], [-5.649, 5.164, -16.787], [-8.535, 3.136, -16.754], [-2.753, 1.125, -16.77], [-1.224, 5.09, -16.021], [-4.089, 3.1, -15.828], [-7.056, 0.988, -15.793], [-7.03, 4.055, -14.988], [-4.208, 6.145, -15.012], [-1.369, 2.157, -14.906], [0.02, 6.017, -13.931], [-2.358, 4.65, -13.623], [-3.7, 1.957, -13.215], [-7.977, 2.352, -13.076], [-6.112, 5.617, -13.055], [-0.003, 4.716, -9.884], [-4.295, 4.69, -9.853], [-6.484, 3.472, -9.227], [-2.14, 3.455, -9.187], [0.006, 6.068, -7.627], [-4.325, 6.071, -7.622], [-6.485, 1.5, -7.547], [-2.155, 1.483, -7.526], [-4.324, 4.586, -5.405], [0.0, 4.586, -5.405], [-2.162, 3.057, -5.405], [-6.486, 3.057, -5.405], [-2.162, 1.529, -3.243], [-6.486, 1.529, -3.243], [0.0, 0.0, -3.243], [-4.324, 0.0, -3.243], [0.0, 4.586, -1.081], [-4.324, 4.586, -1.081], [-6.486, 3.057, -1.081], [-2.162, 3.057, -1.081], [-6.486, 1.529, 1.081], [-2.162, 1.529, 1.081], [-4.324, 0.0, 1.081], [0.0, 0.0, 1.081], [-4.324, 4.586, 3.243], [0.0, 4.586, 3.243], [-2.162, 3.057, 3.243], [-6.486, 3.057, 3.243], [-2.162, 1.529, 5.405], [-6.486, 1.529, 5.405], [0.0, 0.0, 5.405], [-4.324, 0.0, 5.405], [-6.483, 3.067, 7.546], [-2.144, 3.068, 7.544], [-4.314, 4.595, 7.574], [-8.638, 4.609, 7.595], [-2.138, 1.516, 9.701], [-6.472, 1.511, 9.701], [-4.302, 6.097, 9.782], [-8.63, 6.081, 9.84], [-2.133, 3.504, 11.353], [-6.474, 3.495, 11.36], [-4.306, 4.725, 12.018], [-8.626, 4.713, 12.101], [-8.688, 1.8, 15.621], [-2.912, 5.88, 15.633], [-5.809, 3.826, 15.635], [-7.25, 5.885, 16.864], [-1.474, 3.851, 16.868], [-4.362, 1.802, 16.87], [-4.357, 4.851, 17.802], [-7.244, 2.808, 17.81], [-1.472, 0.774, 17.81], [-2.971, 2.904, 18.598], [-5.855, 0.862, 18.6], [-0.088, 4.941, 18.604], [-6.467, 4.782, 19.232], [-3.585, 0.708, 19.233], [-0.704, 2.746, 19.234], [-7.954, 0.782, 20.06], [-5.072, 2.817, 20.059], [-2.189, 4.859, 20.06], [-7.957, 3.836, 21.083], [-5.074, 5.875, 21.083], [-2.191, 1.798, 21.085], [-6.462, 1.72, 21.929], [-3.581, 3.758, 21.927], [-0.698, 5.796, 21.928], [-0.088, 1.881, 22.528], [-5.855, 3.921, 22.526], [-2.972, 5.958, 22.525], [-7.238, 5.877, 23.379], [-4.357, 1.799, 23.378], [-1.476, 3.833, 23.376], [-7.246, 2.821, 24.38], [-4.362, 4.865, 24.375], [-1.479, 0.783, 24.38], [-5.859, 0.87, 25.242], [-2.97, 2.91, 25.233], [-0.087, 4.933, 25.23], [-0.695, 2.728, 25.829], [-6.457, 4.773, 25.83], [-3.573, 0.695, 25.822], [-7.965, 0.763, 26.695], [-5.061, 2.828, 26.683], [-2.175, 4.864, 26.688], [-7.962, 3.838, 27.673], [-5.074, 5.897, 27.675], [-2.198, 1.782, 27.677]]}}, {"contact_face": "(011)", "contact_strains_percent": [-0.3, -0.9], "area_angstrom2": 79.3, "formula": "Si32Te40Ti40Zn35", "electron_barrier_eV": 1.13, "hole_barrier_eV": 0.83, "interface_energy_J_per_m2": 1.05, "rough_electron_barriers_at_the_semiconductors_upper_and_lower_faces_from_the_field_in_its_middle_eV": [1.34, 0.91], "k_mesh": [4, 2, 1], "largest_force_eV_per_angstrom": 0.093, "relaxation_settled": true, "thickest_mixed_layer_angstrom": 0.0, "contact_atoms": 72, "contact_atoms_over_3.6_angstrom_from_the_semiconductors": 50, "structure_from_the_learned_potential": {"lattice_angstrom": [[0.0, 6.115, 0.0], [-12.971, 0.0, 0.0], [3.957, 1.932, 41.672]], "species": ["Ti", "Ti", "Ti", "Ti", "Si", "Si", "Si", "Si", "Si", "Si", "Si", "Si", "Ti", "Ti", "Ti", "Ti", "Ti", "Ti", "Ti", "Ti", "Te", "Te", "Zn", "Zn", "Te", "Te", "Te", "Zn", "Te", "Zn", "Te", "Zn", "Zn", "Te", "Te", "Zn", "Te", "Zn", "Te", "Te", "Te", "Zn", "Zn", "Zn", "Te", "Te", "Te", "Zn", "Zn", "Zn", "Te", "Te", "Te", "Zn", "Zn", "Zn", "Te", "Te", "Te", "Zn", "Zn", "Zn", "Te", "Te", "Te", "Zn", "Zn", "Zn", "Te", "Te", "Te", "Zn", "Zn", "Zn", "Te", "Te", "Te", "Zn", "Zn", "Zn", "Zn", "Zn", "Zn", "Te", "Te", "Te", "Te", "Zn", "Te", "Te", "Te", "Te", "Te", "Zn", "Zn", "Ti", "Ti", "Ti", "Ti", "Ti", "Ti", "Ti", "Ti", "Si", "Si", "Si", "Si", "Si", "Si", "Si", "Si", "Ti", "Ti", "Ti", "Ti", "Ti", "Ti", "Ti", "Ti", "Si", "Si", "Si", "Si", "Si", "Si", "Si", "Si", "Ti", "Ti", "Ti", "Ti", "Ti", "Ti", "Ti", "Ti", "Si", "Si", "Si", "Si", "Si", "Si", "Si", "Si", "Ti", "Ti", "Ti", "Ti"], "cartesian_positions_angstrom": [[-0.322, 3.664, -16.686], [-12.333, 0.568, -16.678], [-6.834, 3.643, -16.67], [-5.898, 0.636, -16.661], [-4.401, 2.566, -15.922], [-8.262, 5.644, -15.884], [-10.942, 2.602, -15.88], [-1.77, 5.604, -15.89], [-4.972, 4.794, -15.331], [-1.207, 1.685, -15.323], [-7.765, 1.732, -15.122], [-11.532, 4.77, -15.053], [-10.096, 0.623, -14.529], [-2.589, 3.619, -14.517], [-3.521, 0.648, -14.516], [-9.172, 3.738, -14.425], [-5.847, 2.73, -13.88], [-12.458, 2.647, -13.843], [-6.781, 5.722, -13.842], [-0.447, 5.856, -13.754], [-4.323, 4.773, -12.702], [-1.845, 1.854, -12.311], [-8.956, 5.824, -12.17], [-7.758, 3.551, -12.163], [-10.318, 2.164, -12.153], [-6.348, 1.349, -11.554], [-0.03, 4.732, -10.074], [-2.06, 3.047, -9.769], [-8.699, 4.676, -9.655], [-10.927, 3.219, -9.618], [-4.269, 4.518, -9.563], [-6.479, 3.155, -9.464], [-0.027, 5.998, -7.686], [-10.878, 1.532, -7.612], [-2.103, 1.528, -7.611], [-4.256, 0.03, -7.514], [-6.478, 1.49, -7.484], [-8.685, 0.099, -7.46], [0.0, 4.586, -5.405], [-8.647, 4.586, -5.405], [-4.324, 4.586, -5.405], [-10.809, 3.057, -5.405], [-6.486, 3.057, -5.405], [-2.162, 3.057, -5.405], [-10.809, 1.529, -3.243], [-6.486, 1.529, -3.243], [-2.162, 1.529, -3.243], [-8.647, 0.0, -3.243], [-4.324, 0.0, -3.243], [0.0, 0.0, -3.243], [-8.647, 4.586, -1.081], [-4.324, 4.586, -1.081], [0.0, 4.586, -1.081], [-6.486, 3.057, -1.081], [-2.162, 3.057, -1.081], [-10.809, 3.057, -1.081], [-6.486, 1.529, 1.081], [-2.162, 1.529, 1.081], [-10.809, 1.529, 1.081], [-4.324, 0.0, 1.081], [0.0, 0.0, 1.081], [-8.647, 0.0, 1.081], [-4.324, 4.586, 3.243], [0.0, 4.586, 3.243], [-8.647, 4.586, 3.243], [-2.162, 3.057, 3.243], [-10.809, 3.057, 3.243], [-6.486, 3.057, 3.243], [-2.162, 1.529, 5.405], [-10.809, 1.529, 5.405], [-6.486, 1.529, 5.405], [0.0, 0.0, 5.405], [-8.647, 0.0, 5.405], [-4.324, 0.0, 5.405], [-4.326, 4.526, 7.522], [-0.004, 4.548, 7.557], [-8.634, 4.616, 7.566], [-10.756, 3.077, 7.574], [-6.528, 3.004, 7.622], [-2.167, 2.993, 7.634], [-4.34, 0.379, 9.183], [-0.116, 0.352, 9.281], [-8.535, 0.106, 9.682], [-10.815, 1.539, 9.752], [-6.442, 1.657, 9.856], [-2.208, 1.655, 9.92], [-8.384, 4.504, 11.663], [-10.428, 2.989, 11.903], [-12.34, 4.555, 12.987], [-4.343, 5.022, 13.717], [-6.756, 1.914, 13.762], [-1.589, 1.22, 13.931], [-10.189, 1.235, 14.059], [-7.819, 4.454, 14.211], [-1.563, 3.984, 14.258], [-12.484, 0.184, 15.414], [-11.59, 3.288, 15.426], [-5.232, 3.263, 15.562], [-5.985, 0.171, 15.592], [-8.461, 2.299, 16.091], [-2.853, 5.465, 16.125], [-9.423, 5.444, 16.193], [-1.929, 2.305, 16.356], [-0.49, 4.294, 16.796], [-7.075, 4.293, 16.866], [-4.249, 1.268, 16.922], [-10.814, 1.252, 16.981], [-7.578, 0.398, 17.545], [-10.216, 3.445, 17.556], [-3.746, 3.494, 17.576], [-1.002, 0.346, 17.589], [-6.125, 2.361, 18.345], [-5.197, 5.41, 18.353], [-12.616, 2.385, 18.377], [-11.645, 5.389, 18.378], [-8.415, 4.437, 19.077], [-1.897, 4.432, 19.057], [-9.359, 1.384, 19.094], [-2.859, 1.379, 19.092], [-0.474, 0.29, 19.907], [-6.975, 0.287, 19.882], [-10.794, 3.343, 19.898], [-4.316, 3.339, 19.894], [-7.541, 2.502, 20.512], [-1.071, 2.505, 20.527], [-10.209, 5.559, 20.52], [-3.732, 5.55, 20.512], [-12.599, 4.461, 21.324], [-6.117, 4.466, 21.323], [-11.644, 1.408, 21.339], [-5.162, 1.397, 21.324], [-8.387, 0.426, 22.03], [-1.932, 0.427, 22.027], [-9.345, 3.48, 22.02], [-2.89, 3.488, 22.038], [-0.507, 2.39, 22.838], [-6.954, 2.393, 22.837], [-10.772, 5.44, 22.83], [-4.325, 5.459, 22.85], [-7.544, 4.602, 23.465], [-1.076, 4.613, 23.447], [-10.184, 1.541, 23.452], [-3.734, 1.549, 23.472], [-12.576, 0.45, 24.236], [-6.143, 0.467, 24.326], [-11.644, 3.487, 24.231], [-5.159, 3.519, 24.298]]}, "structure_relaxed_in_r2scan": {"lattice_angstrom": [[0.0, 6.115, 0.0], [-12.971, 0.0, 0.0], [3.953, 1.924, 41.703]], "species": ["Ti", "Ti", "Ti", "Ti", "Si", "Si", "Si", "Si", "Si", "Si", "Si", "Si", "Ti", "Ti", "Ti", "Ti", "Ti", "Ti", "Ti", "Ti", "Te", "Te", "Zn", "Zn", "Te", "Te", "Te", "Zn", "Te", "Zn", "Te", "Zn", "Zn", "Te", "Te", "Zn", "Te", "Zn", "Te", "Te", "Te", "Zn", "Zn", "Zn", "Te", "Te", "Te", "Zn", "Zn", "Zn", "Te", "Te", "Te", "Zn", "Zn", "Zn", "Te", "Te", "Te", "Zn", "Zn", "Zn", "Te", "Te", "Te", "Zn", "Zn", "Zn", "Te", "Te", "Te", "Zn", "Zn", "Zn", "Te", "Te", "Te", "Zn", "Zn", "Zn", "Zn", "Zn", "Zn", "Te", "Te", "Te", "Te", "Zn", "Te", "Te", "Te", "Te", "Te", "Zn", "Zn", "Ti", "Ti", "Ti", "Ti", "Ti", "Ti", "Ti", "Ti", "Si", "Si", "Si", "Si", "Si", "Si", "Si", "Si", "Ti", "Ti", "Ti", "Ti", "Ti", "Ti", "Ti", "Ti", "Si", "Si", "Si", "Si", "Si", "Si", "Si", "Si", "Ti", "Ti", "Ti", "Ti", "Ti", "Ti", "Ti", "Ti", "Si", "Si", "Si", "Si", "Si", "Si", "Si", "Si", "Ti", "Ti", "Ti", "Ti"], "cartesian_positions_angstrom": [[-0.345, 3.653, -16.696], [-12.314, 0.564, -16.677], [-6.846, 3.629, -16.679], [-5.884, 0.633, -16.673], [-4.396, 2.566, -15.931], [-8.26, 5.654, -15.903], [-10.933, 2.612, -15.893], [-1.765, 5.603, -15.914], [-4.97, 4.804, -15.342], [-1.209, 1.682, -15.336], [-7.756, 1.726, -15.098], [-11.544, 4.765, -15.071], [-10.124, 0.63, -14.558], [-2.578, 3.65, -14.532], [-3.509, 0.656, -14.513], [-9.142, 3.779, -14.436], [-5.8, 2.719, -13.872], [-12.428, 2.624, -13.856], [-6.797, 5.704, -13.853], [-0.478, 5.874, -13.77], [-4.337, 4.775, -12.718], [-1.836, 1.878, -12.34], [-9.039, 5.75, -12.22], [-7.757, 3.529, -12.185], [-10.293, 2.149, -12.16], [-6.329, 1.344, -11.558], [-0.028, 4.722, -10.04], [-2.068, 3.047, -9.783], [-8.706, 4.696, -9.668], [-10.909, 3.227, -9.604], [-4.28, 4.513, -9.566], [-6.493, 3.141, -9.496], [-0.031, 5.989, -7.688], [-10.879, 1.529, -7.6], [-2.103, 1.525, -7.606], [-4.26, 0.033, -7.526], [-6.482, 1.496, -7.484], [-8.683, 0.101, -7.466], [0.0, 4.586, -5.405], [-8.647, 4.586, -5.405], [-4.324, 4.586, -5.405], [-10.809, 3.057, -5.405], [-6.486, 3.057, -5.405], [-2.162, 3.057, -5.405], [-10.809, 1.529, -3.243], [-6.486, 1.529, -3.243], [-2.162, 1.529, -3.243], [-8.647, 0.0, -3.243], [-4.324, 0.0, -3.243], [0.0, 0.0, -3.243], [-8.647, 4.586, -1.081], [-4.324, 4.586, -1.081], [0.0, 4.586, -1.081], [-6.486, 3.057, -1.081], [-2.162, 3.057, -1.081], [-10.809, 3.057, -1.081], [-6.486, 1.529, 1.081], [-2.162, 1.529, 1.081], [-10.809, 1.529, 1.081], [-4.324, 0.0, 1.081], [0.0, 0.0, 1.081], [-8.647, 0.0, 1.081], [-4.324, 4.586, 3.243], [0.0, 4.586, 3.243], [-8.647, 4.586, 3.243], [-2.162, 3.057, 3.243], [-10.809, 3.057, 3.243], [-6.486, 3.057, 3.243], [-2.162, 1.529, 5.405], [-10.809, 1.529, 5.405], [-6.486, 1.529, 5.405], [0.0, 0.0, 5.405], [-8.647, 0.0, 5.405], [-4.324, 0.0, 5.405], [-4.318, 4.518, 7.508], [-0.002, 4.55, 7.555], [-8.629, 4.617, 7.56], [-10.748, 3.078, 7.582], [-6.527, 3.0, 7.628], [-2.163, 2.988, 7.638], [-4.324, 0.374, 9.159], [-0.124, 0.358, 9.278], [-8.544, 0.118, 9.687], [-10.818, 1.536, 9.751], [-6.426, 1.638, 9.839], [-2.209, 1.662, 9.917], [-8.276, 4.461, 11.599], [-10.42, 3.062, 11.872], [-12.349, 4.574, 12.954], [-4.345, 4.976, 13.722], [-6.76, 1.924, 13.77], [-1.593, 1.238, 13.965], [-10.192, 1.201, 14.054], [-8.379, 4.306, 14.156], [-1.529, 4.019, 14.286], [-12.452, 0.16, 15.393], [-11.496, 3.325, 15.432], [-5.25, 3.269, 15.572], [-5.947, 0.162, 15.582], [-8.462, 2.337, 16.073], [-2.857, 5.489, 16.124], [-9.464, 5.43, 16.268], [-1.92, 2.313, 16.379], [-0.46, 4.3, 16.785], [-7.082, 4.314, 16.87], [-4.256, 1.285, 16.952], [-10.821, 1.277, 16.982], [-7.568, 0.424, 17.536], [-10.213, 3.442, 17.6], [-3.75, 3.522, 17.579], [-0.976, 0.347, 17.575], [-6.151, 2.383, 18.363], [-5.178, 5.427, 18.363], [-12.625, 2.4, 18.374], [-11.616, 5.405, 18.387], [-8.387, 4.435, 19.088], [-1.879, 4.426, 19.064], [-9.377, 1.37, 19.104], [-2.857, 1.385, 19.089], [-0.468, 0.287, 19.904], [-6.974, 0.297, 19.882], [-10.793, 3.344, 19.913], [-4.307, 3.346, 19.898], [-7.54, 2.501, 20.535], [-1.06, 2.5, 20.538], [-10.206, 5.552, 20.539], [-3.729, 5.558, 20.523], [-12.615, 4.463, 21.335], [-6.13, 4.473, 21.332], [-11.625, 1.412, 21.342], [-5.15, 1.409, 21.34], [-8.372, 0.416, 22.049], [-1.911, 0.422, 22.042], [-9.364, 3.469, 22.04], [-2.891, 3.479, 22.048], [-0.501, 2.385, 22.856], [-6.955, 2.389, 22.856], [-10.77, 5.439, 22.839], [-4.317, 5.453, 22.854], [-7.543, 4.593, 23.492], [-1.073, 4.609, 23.472], [-10.184, 1.531, 23.477], [-3.733, 1.546, 23.494], [-12.591, 0.446, 24.258], [-6.15, 0.466, 24.334], [-11.626, 3.495, 24.242], [-5.141, 3.533, 24.321]]}}], "notes_on_the_results": {"notes": ["in cells 1 and 2 the two interfaces together are rich in the semiconductor's anions, as the search could choose among a face's endings and add atoms; a real contact with fewer to draw on could have another barrier", "the chemical potentials given are in the middle of the range that the two crystals allow; the search could add or remove atoms at those, as if from a reservoir, and the interface energy includes what that gained; had the two crystals been their only source, with pure elements left over, the same cells would give about 2.0 J/m², or less if those elements reacted in turn", "the calculated gap is 0.2 to 0.4 eV narrower than the measured one"]}, "run_times": ["structure search with the learned potential PET-MAD, 3 runs (106 to 151 atoms): 714 to 1,075 s each on 16 vCPUs (AMD EPYC).", "r²SCAN relaxation in our DFT code, 2 runs (106 to 147 atoms): 140 to 218 s each on 16 vCPUs (AMD EPYC, Intel Xeon).", "r²SCAN single point in our DFT code (106 atoms): 417 s on 16 vCPUs (AMD EPYC).", "r²SCAN single point in our DFT code (147 atoms): 136 s on 16 vCPUs (AMD EPYC)."]}